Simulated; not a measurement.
{"formula": "HfNbO4", "space_group": "I4_1md", "property": "surface energy and band edges", "of": {"face": "(1 1 0)", "termination": "2 O, with HfNb at 0.96 Å beneath it as cut"}, "method": {"name": "r²SCAN on a slab, with HSE06 for the band edges that are marked so", "program": "dft", "known_error": "Magnets with a gap are untested, and on ten faces of other crystals ionisation energies were on average 0.8 eV too low in r²SCAN and 0.4 eV off in HSE06, and up to 1.7 and 1.1 too low."}, "notes": ["The slab was started in the crystal's magnetic order, and no other was tried at the face.", "The moments are sizes, for each element's outermost atoms, however deep those lie. Each is within a sphere whose radius is about 0.4 of its atom's shortest bond, so a change in that bond at the face changes the value by that alone.", "The cut breaks 6.5 Hf–O (2.07 Å) and 6.5 Nb–O (2.00 Å) bonds per nm², for the two new faces together.", "The slab's atoms weren't shaken in DFT, so any distortion that orders the orbitals at the face may have been missed. In our tests with a U on six faces whose ions have a choice of orbitals, shaking lowered two surface energies, by 12 and 23%.", "The slab is bare and stoichiometric. A learned potential (PET-OMat) chose its cut and starting positions, from which r²SCAN relaxed it, with its middle held. A reconstruction may have been missed.", "The values leave out spin–orbit coupling.", "The remaining notes are on the crystal's structure and ground state.", "r²SCAN can choose the wrong magnetic order, or give one to a crystal that really has none."], "caution": "Some of these results are doubtful; see the notes after them.", "values": {"surface_energy_J_per_m2": 1.22, "ionisation_energy_eV": 4.4, "electron_affinity_eV": 4.1, "ionisation_energy_hse06_eV": 5.42, "electron_affinity_hse06_eV": 3.9, "gap_at_face_eV": 0.3, "tensile_surface_stress_averaged_over_directions_N_per_m": 1.1, "outer_atoms_move_out_from_slab_middle_A": {"O": 0.06}, "moment_within_spheres_of_topmost_atoms_μB": {"Nb": 0.33}, "their_moment_within_spheres_in_the_crystal_μB": {"Nb": 0.46}}, "structure": {"cell": {"a": 6.786, "c": 6.414}, "sites": [["Hf", "4a", 0, 0, 0], ["Nb", "4a", 0, 0, 0.5034], ["O", "8b", 0, 0.2944, 0.4991], ["O", "8b", 0, 0.3047, 0.0039]], "relaxed_in": "r²SCAN", "starting_structure": "a calculated one from the Alexandria database", "slab": {"atoms": 120, "thickness_A": 24.0, "surface_cell": {"a": 5.77, "b": 10.75, "gamma": 82.7}}}, "ground_state": {"method": "r²SCAN", "program": "dft", "energy_above_hull_meV_per_atom": 87, "magnetic_order": "antiferromagnetic"}, "notes_on_the_results": {"notes": ["Those differ slightly, which adds to the error of any difference between the runs, and can by itself fail a check.", "The remaining notes are on the crystal's structure and ground state.", "Against the structure on which the magnetic orders were first compared, the lowest one's relaxation strains the crystal by up to 1.0% and shifts atoms by up to 0.07 Å.", "Without a U, the gap in r²SCAN of a compound with moments on an open d shell can be several times too narrow."]}, "run_times": {"this_property": ["The learned potential PET-OMat, first guess at the structure, which DFT may not use (24 atoms): 9 s on 4 vCPUs (Intel Xeon).", "The learned potential PET-OMat, screening and relaxations of candidate slabs, 5 runs: from 9 s (at most 96 atoms) to 4.4 min (at most 190 atoms, 3 faces) on 16 vCPUs, summing to 12 min.", "r²SCAN relaxation in a fixed cell (72 atoms, 9 k-points, spin-polarised, cell with vacuum, 10 steps): 11 s on one H100 GPU.", "r²SCAN relaxation in a fixed cell, 6 runs (spin-polarised, cell with vacuum): from 4.0 min (120 atoms, 4 k-points, 8 steps) to 23 min (192 atoms, 4 k-points, 7 steps) on 16 vCPUs, summing to 61 min.", "r²SCAN single point, 9 runs (spin-polarised): from 52 s (72 atoms, 4 k-points, cell with vacuum) to 18 min (192 atoms, 9 k-points, cell with vacuum) on 16 vCPUs, summing to 56 min.", "r²SCAN single point, 2 runs (24 atoms, 120 k-points, spin-polarised): 3.3 to 4.0 min each on 4 vCPUs (Intel Xeon 6975P-C).", "r²SCAN single point with band energies, 4 runs (spin-polarised): from 26 s (24 atoms, 75 k-points, bands at 1 k-point) to 34 min (192 atoms, 9 k-points, bands at 14 k-points, cell with vacuum) on 16 vCPUs (Intel Xeon), summing to 59 min.", "r²SCAN single point with band energies (24 atoms, 30 k-points, bands at 1 k-point, spin-polarised): 51 s on 4 vCPUs (Intel Xeon).", "HSE06 single point with band energies (24 atoms, 30 k-points, bands at 6 k-points, spin-polarised): 2.3 min on 16 vCPUs (AMD EPYC).", "HSE06 single point, 2 runs (72 atoms, spin-polarised, cell with vacuum): 9.7 min (4 k-points) and 20 min (6 k-points) on 16 vCPUs (Intel Xeon).", "r²SCAN single point (192 atoms, 9 k-points, spin-polarised, cell with vacuum): 2.1 h on 32 vCPUs (Intel Xeon).", "Together these used 125 vCPU-hours and 11 s of an H100.", "These runs were for 3 cuts of its faces together."]}}